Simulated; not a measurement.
{"formula": "Sr2BiInO6", "space_group": "P2_1/c", "property": "orbital make-up of the electronic states", "method": {"name": "r²SCAN, with Löwdin's projections of the states", "program": "our DFT code", "known_error": "In our tests on 61 crystals, our DFT code and VASP agreed within 0.05 eV on a centre and 1 point on a share nine times in ten, but another choice of orbitals often changes a share by 10 to 60% of itself, and typically moves a centre by 0.1 eV, or by 0.3 for an early metal's d and 0.7 for a metal's p."}, "notes": ["Our DFT code projects the states on free atoms' orbitals, made orthogonal by Löwdin's method, and our own script averages over energy, so counts and shares are approximate.", "A shell's centre is the mean energy of the middle 80% of its filled states, over all its element's atoms, and its marks are the means around their 10% and 90% points. Its count includes its share of the bonds, so a formally empty shell has one too.", "What a shell has below the lowest energy that is counted, as in the 2s bands of N, O and F, is left out, so its count can be short.", "Energies are from the valence-band top, and states are counted down to −12 eV, or −17 for Bi 6s and In 5s. A shell may have gaps between its marks, so its centre is a mean and needn't be a level. Weight in a distant band can pull a mark far out, and the centre too.", "The shares of the highest filled and the lowest empty state are means over any states that are degenerate with them. Those within 0.3 eV can differ, since a flatter band nearby can outweigh that state.", "The rest of the states lies in shells that aren't named, such as most elements' outer s, or in no orbital, as between the atoms. Most metals' empty p shells aren't projected on, so their neighbours' counts and shares take in part of that weight.", "The empty d shell of Sr is projected on for the shares, and not for the counts.", "The d shell of Sr is wide enough to take in part of the neighbours' states, so its weight in the filled states can be too high.", "These states are calculated without spin–orbit coupling, which would split Bi 6p and In 5p.", "The remaining notes are on the crystal's structure and ground state.", "The gap of an oxide of Zn, Cd, In or tetravalent Sn in r²SCAN is often half the real one."], "caution": "The crystal's structure or ground state is in some doubt; see the notes after the results.", "values": {"filled_shells": {"Bi 6s": {"electrons_per_atom": 1.0, "centre_eV": -8.32, "lower_mark_eV": -9.9, "upper_mark_eV": -7.0}, "Bi 6p": {"electrons_per_atom": 1.1, "centre_eV": -3.55, "lower_mark_eV": -4.9, "upper_mark_eV": -1.9}, "In 5s": {"electrons_per_atom": 0.6, "centre_eV": -4.89, "lower_mark_eV": -11.2, "upper_mark_eV": -2.0}, "In 5p": {"electrons_per_atom": 0.7, "centre_eV": -2.68, "lower_mark_eV": -4.6, "upper_mark_eV": -1.3}, "O 2p": {"electrons_per_atom": 5.1, "centre_eV": -1.36, "lower_mark_eV": -3.9, "upper_mark_eV": -0.3}}, "shares_within_0.3_eV_of_the_valence_band_top_percent": {"O 2p": 95, "Sr 4d": 2, "the rest": 3}, "shares_within_0.3_eV_of_the_conduction_band_bottom_percent": {"O 2p": 52, "Bi 6s": 18, "In 5s": 11, "Sr 4d": 1, "In 5p": 1, "the rest": 18}, "shares_of_the_highest_filled_state_percent": {"O 2p": 96, "Sr 4d": 2, "the rest": 2}, "shares_of_the_lowest_empty_state_percent": {"O 2p": 52, "Bi 6s": 15, "In 5s": 10, "the rest": 22}}, "structure": {"cell": {"a": 5.822, "b": 5.909, "c": 10.103, "beta": 125.15}, "sites": [["Sr", "4e", 0.2604, 0.0422, 0.7506], ["Bi", "2a", 0, 0, 0], ["In", "2d", 0.5, 0, 0.5], ["O", "4e", 0.1608, 0.0275, 0.2467], ["O", "4e", 0.249, 0.7119, 0.0464], ["O", "4e", 0.334, 0.2047, 0.0443]], "relaxed_in": "r²SCAN", "starting_structure": "a calculated one from the Alexandria database"}, "ground_state": {"method": "r²SCAN", "program": "our DFT code", "energy_above_hull_meV_per_atom": 0, "magnetic_order": "none"}, "notes_on_the_results": {"notes": ["The remaining notes are on the crystal's structure and ground state.", "Learned potentials relaxed some other structures of this formula and put them higher, and DFT didn't calculate them, so one may still be lower."]}, "run_times": {"this_property": ["Our DFT code, r²SCAN single point with density of states, 2 runs (20 atoms, 75 k-points, 700-point k-mesh for the density of states): 48 to 50 s each on 16 vCPUs (AMD EPYC).", "Of these, the runs added for the analysis of the shells (methods run: r²SCAN) used 13 vCPU-minutes.", "Of these, the runs added for the analysis of the band edges (methods run: r²SCAN) used 13 vCPU-minutes.", "A calculation may also rest on runs that weren't added for it."]}}